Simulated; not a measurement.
{"formula": "NaNd2OsO6", "space_group": "P2_1/c", "property": "altermagnetism and spin splitting", "method": {"name": "r²SCAN", "program": "our DFT code", "known_error": "Its classing of a given order agreed with a second analysis for all 137 antiferromagnets in our tests, and r²SCAN overstated the largest splitting by 40% in the one metal that we set against photoemission (Yang et al., arXiv:2405.12575)."}, "notes": ["These values belong to the calculated collinear order, which may well not be the real one, and another order would have others.", "A mean splitting is over a k-mesh with points where symmetry allows no splitting, which in our tests made it typically 5% too low, and can hide most of a small one.", "The class leaves out the moments of the 4f electrons that are held in the core, and so holds only while those have no order of their own.", "The remaining notes are on the crystal's structure and ground state.", "Nd is calculated as trivalent, with its 4f electrons held in the core, so their moment and levels are left out. Its PAW file is pslibrary's, regenerated with an added f projector that was set by agreement with VASP.", "With spin–orbit coupling a gap in r²SCAN is usually too narrow, so it needn't be nearer the real one than the gap without.", "The ground state's values with spin–orbit coupling are our DFT code's without it, plus the changes that VASP finds in r²SCAN, since our DFT code can't add it with our PAW files that hold 4f electrons in the core.", "The magnetic orders were compared without spin–orbit coupling, which is strong on Os, and can change which is lowest.", "r²SCAN can choose the wrong magnetic order, or give one to a crystal that really has none."], "caution": "Some of these results are doubtful; see the notes after them.", "values": {"is_altermagnet_without_4f_moments": true, "largest_spin_moment_within_a_sphere_without_4f_moments_μB": 1.37, "wave_type": "d", "mean_splitting_in_the_top_1_eV_of_filled_states_eV": 0.014, "mean_splitting_in_the_bottom_1_eV_of_empty_states_eV": 0.011, "largest_splitting_in_those_filled_states_eV": 0.07, "is_clearly_below_other_sorts_of_order": false, "best_other_order_less_best_altermagnet_meV_per_magnetic_atom": -0.2}, "structure": {"cell": {"a": 5.52, "b": 5.935, "c": 9.6, "beta": 124.08}, "sites": [["Na", "2a", 0, 0, 0], ["Nd", "4e", 0.2259, 0.0716, 0.7471], ["Os", "2d", 0.5, 0, 0.5], ["O", "4e", 0.1564, 0.1742, 0.4486], ["O", "4e", 0.2678, 0.7189, 0.433], ["O", "4e", 0.3864, 0.0481, 0.2684]], "relaxed_in": "r²SCAN", "starting_structure": "a measured one from the Crystallography Open Database"}, "ground_state": {"method": "r²SCAN", "program": "our DFT code", "energy_above_hull_meV_per_atom": 0, "magnetic_order_without_4f_moments": "antiferromagnetic"}, "notes_on_the_results": {"notes": ["In the calculated order, spins are parallel out to 5.52 Å, and opposed in all of the Os–Os pairs at 5.64 Å and in all at 5.71 Å. The real crystal's pattern can be another.", "It is an altermagnet, of d-wave type. No translation or inversion takes one spin's atoms to the other's, but a twofold screw rotation does. So the two spins' bands are split, with a sign that changes across two surfaces through Γ. Of the orders that were searched, the best that isn't an altermagnet lies within 0.5 meV per Os of it, which is too close to rank. An order that alternates from cell to cell is no altermagnet. For each of the 7 distinct ways to double the cell, the one that is most like this order was also run, with no atom moved from this order's own relaxed structure. The lowest of those, which alternates across the (011) planes, lies within 0.5 meV per Os of it, which is too close to rank. The energy that is given for the best other order counts the lowest of the doubled cells too.", "The splittings leave out spin–orbit coupling, and are between each band and the same band of the other spin at its k-point. The largest splitting found in the top 1 eV of the filled states is 0.070 eV, between −0.28 and −0.21 eV from the valence top, at a point near k = (0.2, 0.2, −0.2). Bands are paired in order of energy, which understates a splitting where they cross. Here k is in the reciprocal axes of the conventional cell. Spin–orbit coupling can quench or turn the moments of Os, so the real order is unsure.", "The remaining notes are on the crystal's structure and ground state.", "The ground state's band edges weren't searched for again with spin–orbit coupling, so its gap with that may be too wide.", "Without a U, the gap in r²SCAN of a compound with moments on an open d shell can be several times too narrow."]}, "run_times": {"this_property": ["Our DFT code, r²SCAN single point, 8 runs (spin-polarised): from 17 s (20 atoms, 96 k-points) to 48 s (40 atoms, 48 k-points) on 16 vCPUs (AMD EPYC), summing to 5.0 min."]}}